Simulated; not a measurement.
{"formula": "In3AlP4", "space_group": "P-43m", "property": "band gap under pressure", "method": {"name": "r²SCAN, from cells of slightly less and more volume with the shape and atoms relaxed, at 0 K", "program": "dft", "known_error": "In our tests of r²SCAN on nine mostly stiff crystals without moments, the gap's dE/d ln V was on average 1.0 eV from the measured one and its dE/dP 7 meV per GPa, though a soft crystal's error per GPa can be many times that."}, "notes": ["The remaining notes are on the crystal's structure and ground state.", "The gap in r²SCAN is typically 20 to 30% too narrow, by our tests."], "values": {"gap_slope_with_pressure_meV_per_GPa": 89.7, "gap_slope_with_log_volume_eV": -6.61, "least_direct_gap_slope_with_log_volume_eV": -6.61, "hydrostatic_bulk_modulus_GPa": 73.7}, "structure": {"cell": {"a": 5.793}, "sites": [["In", "3c", 0, 0.5, 0.5], ["Al", "1a", 0, 0, 0], ["P", "4e", 0.2385, 0.2385, 0.2385]], "relaxed_in": "r²SCAN", "starting_structure": "a calculated one from the Alexandria database"}, "ground_state": {"method": "r²SCAN", "program": "dft", "energy_above_hull_meV_per_atom": 9, "band_gap_eV": 1.69, "magnetic_order": "none"}, "notes_on_the_results": {"notes": ["With 2% less and more volume (steps of 0.02 in ln V), and the shape and atoms relaxed, the pressure changes by +1.54 and −1.41 GPa, which is a bulk modulus of 73.7 GPa.", "The r²SCAN gap changes by +132 meV when squeezed and by −132 meV when stretched, so dE/d ln V is −6.61 eV and dE/dP is 89.7 meV per GPa.", "The gap stays direct, so the least direct gap has nearly the same slope."]}, "run_times": {"this_property": ["r²SCAN relaxation in a fixed cell, 3 runs (8 atoms, 256 k-points): from 7 s to 10 s (both of those: 2 steps) on 4 vCPUs (AMD EPYC), summing to 26 s.", "r²SCAN single point with band energies, 3 runs (8 atoms, 54 k-points, bands at 26 k-points): 5 to 6 s each on 4 vCPUs (AMD EPYC), summing to 16 s.", "Together these used 2.8 vCPU-minutes."]}}